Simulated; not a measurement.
{"property": "core-level binding energies and their shifts (XPS)", "surface": "β-Si₃N₄(0001) with 6.0 OH and 6.0 NH per nm²", "species": "Si2Cl6 (hexachlorodisilane), adsorbed whole. 1 of its Si is bonded to 1 O of the surface. It accepts 4 hydrogen bonds. Within the slab 1 O–H bond opened and 1 N–H bond formed.", "structure_from": "r²SCAN+rVV10 in our DFT code relaxed it, after a search with a learned potential. It's the lowest structure found in which the adsorbate stays whole, and its reactions, which may lead lower, weren't searched for. In that functional it lies at -0.92 eV from the clean slab and the free adsorbate.", "series": ["Core levels after adsorption of Si2Cl6 on β-Si₃N₄(0001), changing how the surface is ended"], "slab": "The slab was cut from the bulk crystal, with five atomic planes. Its lowest layers are held at the bulk's places, and their cut bonds are capped with H. Its top was annealed with the learned potential PET-MAD-S 1.6, and r²SCAN+rVV10 then chose among several forms. Here its cell has 47 Si, 60 N, 36 H, 9 O and 6 Cl in all, on 1.50 nm², which makes 0.67 of the added species per nm². The crystal's own narrow channels run straight through the slab, to its held back. Its lowest empty level lies at its back. The clean face is metastable, as a rearranged form of a slab of 150 atoms lies about 5.2 eV lower in r²SCAN+rVV10.", "definition": "A binding energy is the energy that takes one electron out of that atom's core shell, with the other electrons relaxed and the nuclei held, as in the main line of an X-ray photoelectron spectrum (XPS). It counts from the clean face's vacuum level, with the substrate's own lines held where they are on the clean face, as spectra are aligned in practice. A measured spectrum counts from the sample's Fermi level, and so lies several eV lower, so it's the distances between the lines here, the substrate's included, that compare with one. A shift is this line less the other, so that a positive one is a higher binding energy. Its initial-state part is the change in the depth of the shell's Kohn–Sham level without a hole, and its final-state part is the rest, which is negative where the hole is better screened. Satellites, multiplets and vibrations are left out.", "method": "Plane-wave PAW DFT in VASP 6.6.1, in r²SCAN, HSE06 and PBEsol, all on that one structure, with a cutoff of 450 eV, real-space projectors, Gaussian smearing of 0.05 eV, the Γ point, and the Coulomb kernel cut off across the vacuum. The PAW files are Si_GW, N_GW, H, O and Cl_GW. Each energy is the difference of two self-consistent total energies, with and without the hole (ΔSCF). The hole is spherical and has no spin, and the rest of the core is frozen. The runs have no spin. The electron leaves the slab. Our own classical correction turns the thin slab, with a hole in every cell, into a thick solid with one hole. It treats the hole as a charge in a layered dielectric (after Komsa and Pasquarello, Phys. Rev. Lett. 110, 095505, 2013), whose permittivity is the slab's own answer to a field in r²SCAN. With a hole the bands' fillings are held, with few or no empty bands, so VASP's warnings of too few bands and of their order are expected. The energy is minimised until a step gains under 3 meV, or for at most 16 steps (twice, if those still gain over 30), in PBEsol from the ground state's orbitals, and then in each other functional from the last one's. That aims at the state which grows out of the ground state, though where the hole pulls an empty level down, electrons can drift into it. Charges are Bader's, from critic2, and count the hole's own. They're only a rough guide to a shift, since a hole makes its atom's basin swell, and the border between two atoms of one element moves easily. So a species' gain of Bader electrons overstates what the hole draws from the slab, most of all where its atom is bonded to the surface. A bond here is a distance within about 0.4 Å of the sum of two covalent radii.", "scale": "The calculation gives only differences, so each functional is made to match one measured line of each element, which no shift depends on: Si 2p3/2 at 107.1 eV in SiH4 gas (our estimate from the 107.3 eV that Ozaki et al., 2016 give for Si 2p, which we take for the doublet's centre); Cl 2p3/2 at 207.39 eV in HCl gas (as given by Beach, 1985); O 1s at 539.9 eV in H2O gas (as given by Ozaki et al., 2016); N 1s at 405.52 eV in NH3 gas (as given by Jana and Herbert, 2023).", "known_errors": "Our lab check was on OH, water and small molecules on oxides, half of them on TiO₂. r²SCAN missed 14 measured shifts between two lines of one element in one sample by 0.30 eV on average, or 11% of their mean size (HSE06 by 0.31 eV and PBEsol by 0.29 eV), and by 1.1 at most, and had the right sign in 14 of the 14 of 0.2 eV or more. It missed 4 distances between lines of unlike elements by 0.34 eV on average, or 0.16% (HSE06 by 0.26 eV and PBEsol by 0.53 eV), and by 0.5 at most. That met our own marks. It had no case like this one, with such a species on this sort of substrate, so these values' errors may be larger. On the molecules by which we chose the PAW files, r²SCAN's shifts differed on average from those of all-electron PySCF, whose whole core relaxes, by 0.18 eV for Si (7%; 6 molecules; 0.11 eV in the final-state part alone), 0.09 eV for Cl (3%; 7 molecules; 0.03 eV in the final-state part alone), 0.03 eV for O (2%; 8 molecules; 0.05 eV in the final-state part alone) and 0.04 eV for N (1%; 8 molecules; 0.02 eV in the final-state part alone). In tests on a few insulators and semiconductors, a line moved by 0.03 eV on average and 0.16 at most with the holes twice as far apart, at the same coverage (21 holes, in PBEsol); by 0.03 eV on average and 0.10 at most with a thicker slab (9 holes, in PBEsol); by 0.01 eV on average and 0.08 at most with a finer k-mesh (15 holes, in PBEsol); by 0.03 eV on average and 0.13 at most with a cutoff of 600 eV and exact projectors (9 holes, in r²SCAN). Between our thin slabs of one compound, the distance of the substrate's own lines from each other varies by up to about 0.4 eV (0.7 in SrTiO₃). No shift of a surface species from a free molecule was checked against measurements, and such a one also has the error of the face's vacuum level. The lines are for this coverage, and include the field of the species in the other cells. In three PBEsol tests outside metals, a quarter of the coverage moved a line by 0.14 to 0.37 eV, or 14 to 27% of the species' change to the vacuum level. A line also depends on its structure: bonds 0.02 Å shorter moved one molecule's Hf 4f by 0.22 eV.", "doubts_on_the_structure": ["It counts as whole, but has 1 Si–Cl bond stretched by over 18%, and so has gone part of the way to a reaction."], "substrate": {"about": "Its own lines are of a hole on one atom near the clean slab's middle, which is only 4 Å under its outermost atoms, moved by their initial-state shifts to the mean of that element's atoms there.", "binding_energy_eV": {"Si 2p3/2": {"r²SCAN": 107.09, "HSE06": 107.14, "PBEsol": 106.93}, "N 1s": {"r²SCAN": 402.82, "HSE06": 402.9, "PBEsol": 402.92}}, "standard_deviation_of_those_atoms'_levels_in_r²SCAN_eV": {"Si": 0.03, "N": 0.1}, "electronic_permittivity_in_the_slab's_middle_in_r²SCAN": 4.0, "change_of_the_vacuum_level_from_the_clean_face's_in_r²SCAN_eV": 0.31}, "lines": [{"line": "Si 2p3/2", "atom": "Si1", "which_is": "Si in Si2Cl6, bonded to 3 Cl and Si, and to O of the surface", "atoms_like_it_with_itself": 1, "bond_lengths_ang": {"Cl": [2.06, 2.21, 2.47], "Si": [2.36], "surface O": [1.65]}, "height_over_the_clean_face's_outermost_heavy_atom_ang": 1.6, "binding_energy_eV": {"r²SCAN": 108.19, "HSE06": 108.31, "PBEsol": 108.04}, "shifts": [{"from": "the substrate's own line", "eV": {"r²SCAN": 1.1, "HSE06": 1.17, "PBEsol": 1.11}, "initial-state_part_in_r²SCAN_eV": 1.12, "final-state_part_in_r²SCAN_eV": -0.02}, {"from": "free Si2Cl6's Si bonded to 3 Cl and Si", "eV": {"r²SCAN": -0.99, "HSE06": -0.98, "PBEsol": -1.01}, "initial-state_part_in_r²SCAN_eV": -0.04, "final-state_part_in_r²SCAN_eV": -0.95}], "in_r²SCAN": {"bader_charge_without_and_with_the_hole_e": [2.23, 1.55], "species'_gain_of_bader_electrons_with_the_hole": 0.23, "correction_for_the_hole's_images_already_included_eV": 2.4}}, {"line": "Cl 2p3/2", "atom": "Cl2", "which_is": "Cl in Si2Cl6, bonded to Si", "atoms_like_it_with_itself": 1, "bond_lengths_ang": {"Si": [2.47]}, "hydrogen_bonds": ["accepted from O, 2.10 Å from the H", "accepted from O, 2.06 Å from the H"], "height_over_the_clean_face's_outermost_heavy_atom_ang": 1.6, "binding_energy_eV": {"r²SCAN": 203.77, "HSE06": 203.73, "PBEsol": 203.85}, "shifts": [{"from": "free Si2Cl6's Cl bonded to Si", "eV": {"r²SCAN": -2.69, "HSE06": -2.74, "PBEsol": -2.57}, "initial-state_part_in_r²SCAN_eV": -1.36, "final-state_part_in_r²SCAN_eV": -1.33}], "in_r²SCAN": {"bader_charge_without_and_with_the_hole_e": [-0.72, 0.0], "species'_gain_of_bader_electrons_with_the_hole": 0.14, "correction_for_the_hole's_images_already_included_eV": 2.37}}, {"line": "Cl 2p3/2", "atom": "Cl3", "which_is": "Cl in Si2Cl6, bonded to Si", "atoms_like_it_with_itself": 5, "bond_lengths_ang": {"Si": [2.04]}, "height_over_the_clean_face's_outermost_heavy_atom_ang": 3.2, "binding_energy_eV": {"r²SCAN": 205.27, "HSE06": 205.26, "PBEsol": 205.24}, "shifts": [{"from": "free Si2Cl6's Cl bonded to Si", "eV": {"r²SCAN": -1.19, "HSE06": -1.2, "PBEsol": -1.18}, "initial-state_part_in_r²SCAN_eV": -0.38, "final-state_part_in_r²SCAN_eV": -0.81}], "in_r²SCAN": {"bader_charge_without_and_with_the_hole_e": [-0.73, 0.02], "species'_gain_of_bader_electrons_with_the_hole": 0.08, "range_of_the_like_atoms'_initial-state_shifts_from_this_one_eV": [-0.44, 0.08], "correction_for_the_hole's_images_already_included_eV": 2.56}}, {"line": "Si 2p3/2", "atom": "Si4", "which_is": "Si in Si2Cl6, bonded to 3 Cl and Si", "atoms_like_it_with_itself": 1, "bond_lengths_ang": {"Cl": [2.03, 2.04, 2.05], "Si": [2.36]}, "height_over_the_clean_face's_outermost_heavy_atom_ang": 3.0, "binding_energy_eV": {"r²SCAN": 108.1, "HSE06": 108.2, "PBEsol": 107.97}, "shifts": [{"from": "the substrate's own line", "eV": {"r²SCAN": 1.01, "HSE06": 1.06, "PBEsol": 1.04}, "initial-state_part_in_r²SCAN_eV": 0.95, "final-state_part_in_r²SCAN_eV": 0.06}, {"from": "free Si2Cl6's Si bonded to 3 Cl and Si", "eV": {"r²SCAN": -1.08, "HSE06": -1.09, "PBEsol": -1.08}, "initial-state_part_in_r²SCAN_eV": -0.2, "final-state_part_in_r²SCAN_eV": -0.88}], "in_r²SCAN": {"bader_charge_without_and_with_the_hole_e": [2.19, 1.4], "species'_gain_of_bader_electrons_with_the_hole": 0.1, "correction_for_the_hole's_images_already_included_eV": 2.53}}, {"line": "O 1s", "atom": "O5", "which_is": "surface O bonded to Si, and to Si of the species", "atoms_like_it_with_itself": 1, "bond_lengths_ang": {"Si": [1.64], "species Si": [1.65]}, "hydrogen_bonds": ["accepted from N, 1.93 Å from the H"], "height_over_the_clean_face's_outermost_heavy_atom_ang": 0.0, "binding_energy_eV": {"r²SCAN": 537.67, "HSE06": 537.64, "PBEsol": 537.68}, "in_r²SCAN": {"bader_charge_without_and_with_the_hole_e": [-1.64, -0.95], "correction_for_the_hole's_images_already_included_eV": 2.23}}, {"line": "N 1s", "atom": "N6", "which_is": "surface N bonded to 2 H and 2 Si", "atoms_like_it_with_itself": 1, "bond_lengths_ang": {"H": [1.03, 1.03], "Si": [1.85, 1.85]}, "hydrogen_bonds": ["donated to O, 2.08 Å from the H", "donated to O, 1.93 Å from the H"], "height_over_the_clean_face's_outermost_heavy_atom_ang": -1.3, "binding_energy_eV": {"r²SCAN": 405.86, "HSE06": 405.95, "PBEsol": 405.73}, "shifts": [{"from": "the substrate's own line", "eV": {"r²SCAN": 3.03, "HSE06": 3.04, "PBEsol": 2.81}, "initial-state_part_in_r²SCAN_eV": 2.39, "final-state_part_in_r²SCAN_eV": 0.64}], "in_r²SCAN": {"bader_charge_without_and_with_the_hole_e": [-1.78, -1.54], "correction_for_the_hole's_images_already_included_eV": 2.07}}], "agreement_of_the_functionals": {"shifts_whose_sign_they_agree_on": 7, "shifts_whose_sign_they_disagree_on": 0, "their_mean_span": "0.08 eV, or 5% of the shifts' mean size"}, "clean_face's_top_atoms'_binding_energies_in_r²SCAN_eV": ["O bonded to H and Si, 0.0 Å deep: 537.84", "Si bonded to O and 3 N, 1.3 Å deep: 107.32", "N bonded to H and 2 Si, 1.4 Å deep: 403.61", "Si bonded to 4 N, 2.8 Å deep: 107.23", "N bonded to 3 Si, 1.2 Å deep: 402.98", "N bonded to 3 Si, 2.8 Å deep: 403.04"], "structure": {"about": "In Å, with z along the outward normal. The atoms with lines are numbered, and the rest of the species and the slab's nearest atoms follow.", "cell_ang": [[13.158, 0.0, 0.0], [-6.579, 11.395, 0.0], [0.0, 0.0, 24.0]], "atoms": ["Si1 0.00 0.00 0.00", "Cl2 -2.12 -1.26 -0.05", "Cl3 -0.36 3.28 1.63", "Si4 -1.24 1.45 1.40", "O5 -0.08 0.07 -1.64", "N6 -0.03 -2.37 -2.88", "Cl -1.32 0.53 3.21", "Cl -3.14 1.83 0.75", "Cl 1.88 1.15 0.23", "Cl 0.88 -1.76 0.60", "H 0.78 -2.55 -2.27", "H -0.55 -1.66 -2.34", "Si -0.60 0.95 -2.92", "Si 0.55 -1.48 -4.40", "Si -1.07 -3.89 -2.90", "H -2.06 -3.08 -1.03", "H -3.71 -0.36 -1.09", "H 2.18 0.59 -2.21", "H 2.00 3.30 -0.80", "N 0.06 2.51 -2.80", "H 4.03 0.65 -1.37", "N -0.18 0.06 -4.37", "N -1.93 -3.70 -4.38", "N 0.09 -5.12 -2.85", "N -2.28 1.08 -2.99", "O -1.98 -3.88 -1.58", "N 2.25 -1.31 -4.24", "N 0.05 -2.32 -5.82", "H -2.73 1.46 -2.16", "O 2.16 -3.97 -1.64", "O -4.49 -0.13 -1.63", "N 2.44 1.18 -2.99", "Si 1.78 -4.89 -2.93", "O 2.24 3.68 -1.66"]}, "run_times": ["the ground state of a slab in VASP, in PBEsol and then r²SCAN and then HSE06, with its answer to a field (158 atoms): 1,756 s on 16 vCPUs (AMD EPYC).", "a core hole of a slab in VASP, in PBEsol and then r²SCAN and then HSE06, 6 runs (158 atoms): 814 to 1,054 s each on 16 vCPUs (AMD EPYC, Intel Xeon)."]}